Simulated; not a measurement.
{"formula": "BaAgBi", "space_group": "P6_3/mmc", "property": "phonon-limited electrical resistivity", "method": {"name": "An attempt at harmonic phonons and their coupling to the electrons by linear response in PBEsol, with spin–orbit coupling, and then at the Boltzmann equation, whose result our own script scales to the converged plasma energy", "program": "dft"}, "notes": ["The second relaxation and the linear response have no dispersion forces.", "The second relaxation has no spin–orbit coupling.", "It's in PBEsol since we don't run r²SCAN's linear response with spin–orbit coupling."], "caution": "Some of these results are doubtful; see the notes after them.", "values": {"resistivity_300K_microohm_cm": null}, "structure": {"cell": {"a": 4.956, "c": 9.218}, "sites": [["Ba", "2a", 0, 0, 0], ["Ag", "2c", "1/3", "2/3", 0.25], ["Bi", "2d", "1/3", "2/3", 0.75]], "relaxed_in": "r²SCAN+rVV10", "starting_structure": "a measured one from the Crystallography Open Database"}, "ground_state": {"method": "r²SCAN+rVV10", "program": "dft", "energy_above_hull_meV_per_atom": 0, "magnetic_order": "none"}, "notes_on_the_results": {"notes": ["No value is given. It is a semimetal or a poor metal, with a plasma energy of 0.8 eV in PBEsol, whose few carriers depend too much on the functional and the mesh.", "The run for the linear response has 3.4 times as many states at the Fermi level as the ground state's, so its coupling could be that of another state. Relaxed again, its volume is 2.2% smaller. The run's numbers follow all the same. They may be far off.", "The DFT code relaxed the crystal again in PBEsol, where its volume is 2.2% smaller. Linear response gave its harmonic phonons and their coupling to the electrons, with spin–orbit coupling, on a mesh that stands for a supercell 15 Å wide. The electrons' smearing of 0.4 eV, with which the phonons were calculated, can hide a weak charge-density wave. For the sums over the Fermi surface, the phonons and their coupling were interpolated onto a much denser mesh.", "By the Boltzmann equation, phonons give a perfect crystal 125 μΩ cm at 300 K, as the inverse of its mean conductivity. It is 93.5 in the plane of a and b, and 379 along c.", "Carriers, in PBEsol: a plasma energy of 0.83 eV, 0.07 states per eV per atom at the Fermi level, and a root mean square speed of 0.35 × 10⁶ m/s. The plasma energy is a root mean square over directions. It is 0.959 in the plane of a and b, and 0.468 along c.", "Scattering: λ = 0.08, and λ_tr = 0.09 with each collision counted by how much it turns the current. Half of λ_tr comes from phonons under 8.3 meV. The lifetime, by Drude's formula, is 57.1 fs.", "In μΩ cm, the resistivity is 1207 λ_tr over the square of the plasma energy in eV, times 0.99 for how fully 300 K excites the phonons, and times 0.84 for the rest: the current favours the states that scatter least, and the bands change within kT of the Fermi level. With only the temperature and the phonons' excitation changed, as in Ziman's formula, it rises by 0.340% per K at 300 K, and falls to 28.2 μΩ cm at 77 K, where that formula errs high. Half of the resistivity at 77 K comes from phonons under 6.6 meV.", "The mean free path, weighted by the current, is 27.3 nm. A square wire 8 nm wide along a, the best of three directions at right angles, would have 286 μΩ cm, if its walls scatter every electron diffusely. Wires in other directions may differ: in our two tests on cubic metals, they gave up to 7% more in NiAl, and about twice as much in ReO₃.", "By Drude's formula, the resistivity is scaled from the plasma energy on the Fermi surface's mesh to the converged one. The mean free path isn't scaled, and its change with the mesh isn't given. With an eighth of the points on the mesh for the Fermi surface, the resistivity comes out 12% lower, and changes by up to 12% along single directions, and the wire's differs by 6%. That is usually mostly the coarser mesh's own error, and no error bar. The full mesh's density of states is within 3% of the converged one. The phonons' own mesh wasn't refined. At q = (0.5, 0, 0) and q = (0.5, 0, 0.5) in the reciprocal axes of the cell that is given, where a distortion would double the primitive cell, the phonons are merely interpolated, so an instability there could be missed.", "The remaining notes are on the crystal's structure and ground state.", "The ground state's bands, in r²SCAN+rVV10, touch or overlap only slightly, and that functional can close a real gap."], "on_the_method": {"known_error": "In our tests on 16 heavy metals it gave 0.6 to 1.3 times the measured resistivities, and typically 0.85 times. Those runs had passed the checks that this one failed."}}, "run_times": {"this_property": ["PBEsol single point, 2 runs (6 atoms): 5 s (75 k-points) and 10 s (600 k-points) on 4 vCPUs (Intel Xeon).", "PBEsol relaxation (6 atoms, 256 k-points, 5 steps): 12 s on 4 vCPUs (Intel Xeon).", "PBEsol+SOC DFPT electron–phonon coupling with its ground state, Boltzmann resistivity and Eliashberg equations (6 atoms, 144 k-points, 18-point q-mesh, 3,888-point fine k- and q-mesh): 27 min on 60 vCPUs (AMD EPYC).", "Together these used 28 vCPU-hours."]}}